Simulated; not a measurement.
{"series": "On fluorinated monoclinic HfO₂(-111), with 18.3 F per nm², one Hf atom takes one Cl after another", "what_changes": "their number", "about": "These values are gathered from the members' own records, and the series may have further members that aren't given here. A pair of members is compared in the methods that have both. The methods disagree on it if two put it in opposite orders, each by more than any stated margin, and it's otherwise too close to tell if one is within that margin. Signs are counted likewise. A percentage is null where the mean size is within the margin. Agreement between methods doesn't show that they're right.", "quantities": [{"quantity": "the energy to take up the last ligand from its acid, in eV", "methods_and_checks": ["A model of a step in thermal atomic layer etching. Materials and reagents are varied systematically, so this pair needn't be a known or workable etch. Each value is the energy of its equation's right side less the left, so a large positive one is a very unfavourable step. What isn't in square brackets is a gas. Each gas is the one written molecule, though some would condense or form dimers, as those of Al and Ga do strongly. Plane-wave PAW DFT, with no zero-point terms. Learned potentials proposed the structures, r²SCAN+rVV10 converged them, and any other method is a single point on those. RPBE has no dispersion term, so can put a state that dispersion binds, as it does a large adsorbed molecule, far too high. This sort missed our check against the temperatures at which chlorosilanes and TiCl₄ begin to etch fluoride powders, which tests only an order. Over 17 cases, the energy of an atom's whole removal from one flat face in r²SCAN+rVV10 put 28 of 38 like pairs (74%) in the measured order, where the mark was 75% and chance gives 50%. Those cases rest on seven slabs, and no other ligand or sort of surface was tested. With two or more ligands on the atom, one search alone can miss a far lower form. "], "members": [{"member": "1", "note": "[surface] + HCl → [Hf with 1 Cl] + HF. It starts from a rebuilt surface, 1.19 eV below the prepared one in r²SCAN+rVV10, in which the Hf atom has already come out onto the surface, 6.3 Å from its site, and has 6 F as neighbours. An O and an F have also traded sites 8 Å from that atom, which gives 0.2 eV of that gain. The whole face can rebuild to a lower form. Its own record lists a doubt.", "r²SCAN+rVV10": 0.22, "HSE06-D3(BJ)": 0.13, "rev-vdW-DF2": 0.25, "RPBE": 0.31, "ωB97M-V": 0.2}, {"member": "2", "note": "[Hf with 1 Cl] + HCl → [Hf with 2 Cl] + HF. It starts from a rebuilt surface, 1.19 eV below the prepared one in r²SCAN+rVV10, in which the Hf atom has already come out onto the surface, 6.3 Å from its site, and has 6 F as neighbours. An O and an F have also traded sites 8 Å from that atom, which gives 0.2 eV of that gain. The whole face can rebuild to a lower form. Its own record lists a doubt.", "r²SCAN+rVV10": 0.25, "HSE06-D3(BJ)": 0.15, "rev-vdW-DF2": 0.26, "RPBE": 0.32, "ωB97M-V": 0.23}, {"member": "3", "note": "[Hf with 2 Cl] + HCl → [Hf with 3 Cl] + HF. It starts from a rebuilt surface, 1.19 eV below the prepared one in r²SCAN+rVV10, in which the Hf atom has already come out onto the surface, 6.3 Å from its site, and has 6 F as neighbours. An O and an F have also traded sites 8 Å from that atom, which gives 0.2 eV of that gain. The whole face can rebuild to a lower form. Its own record lists a doubt.", "r²SCAN+rVV10": 0.27, "HSE06-D3(BJ)": 0.15, "rev-vdW-DF2": 0.27, "RPBE": 0.36, "ωB97M-V": 0.25}, {"member": "4", "note": "[Hf with 3 Cl] + HCl → [Hf with 4 Cl] + HF. It starts from a rebuilt surface, 1.19 eV below the prepared one in r²SCAN+rVV10, in which the Hf atom has already come out onto the surface, 6.3 Å from its site, and has 6 F as neighbours. An O and an F have also traded sites 8 Å from that atom, which gives 0.2 eV of that gain. The whole face can rebuild to a lower form. Its own record lists a doubt.", "r²SCAN+rVV10": 0.52, "HSE06-D3(BJ)": 0.36, "rev-vdW-DF2": 0.48, "RPBE": 0.6, "ωB97M-V": 0.49}], "agreement": {"margin": 0.03, "all methods but RPBE": {"on_each_member's_sign": {"agree": 4, "disagree": 0}, "on_each_pair's_order": {"agree": 3, "disagree": 0, "too_close_to_tell": 3}}, "all methods": {"on_each_member's_sign": {"agree": 4, "disagree": 0}, "on_each_pair's_order": {"agree": 3, "disagree": 0, "too_close_to_tell": 3}}, "HSE06-D3(BJ) against r²SCAN+rVV10": {"on_each_member's_sign": {"agree": 4, "disagree": 0}, "on_each_pair's_order": {"agree": 3, "disagree": 0, "too_close_to_tell": 3}, "mean_difference": -0.118, "mean_absolute_difference_as_percent_of_the_mean_size": 37.3, "mean_absolute_difference_in_changes_between_members_as_percent_of_their_mean_size": 25.0}, "rev-vdW-DF2 against r²SCAN+rVV10": {"on_each_member's_sign": {"agree": 4, "disagree": 0}, "on_each_pair's_order": {"agree": 3, "disagree": 0, "too_close_to_tell": 3}, "mean_difference": 0.0, "mean_absolute_difference_as_percent_of_the_mean_size": 6.3, "mean_absolute_difference_in_changes_between_members_as_percent_of_their_mean_size": 23.9}, "ωB97M-V against r²SCAN+rVV10": {"on_each_member's_sign": {"agree": 4, "disagree": 0}, "on_each_pair's_order": {"agree": 4, "disagree": 0, "too_close_to_tell": 2}, "mean_difference": -0.0225, "mean_absolute_difference_as_percent_of_the_mean_size": 7.1, "mean_absolute_difference_in_changes_between_members_as_percent_of_their_mean_size": 3.3}, "RPBE against r²SCAN+rVV10": {"on_each_member's_sign": {"agree": 4, "disagree": 0}, "on_each_pair's_order": {"agree": 4, "disagree": 0, "too_close_to_tell": 2}, "mean_difference": 0.0825, "mean_absolute_difference_as_percent_of_the_mean_size": 26.2, "mean_absolute_difference_in_changes_between_members_as_percent_of_their_mean_size": 7.6}}}, {"quantity": "the energy for the atom to leave with its ligands, in eV", "methods_and_checks": ["A model of a step in thermal atomic layer etching. Materials and reagents are varied systematically, so this pair needn't be a known or workable etch. Each value is the energy of its equation's right side less the left, so a large positive one is a very unfavourable step. What isn't in square brackets is a gas. Each gas is the one written molecule, though some would condense or form dimers, as those of Al and Ga do strongly. Plane-wave PAW DFT, with no zero-point terms. Learned potentials proposed the structures, r²SCAN+rVV10 converged them, and any other method is a single point on those. RPBE has no dispersion term, so can put a state that dispersion binds, as it does a large adsorbed molecule, far too high. This sort missed our check against the temperatures at which chlorosilanes and TiCl₄ begin to etch fluoride powders, which tests only an order. Over 17 cases, the energy of an atom's whole removal from one flat face in r²SCAN+rVV10 put 28 of 38 like pairs (74%) in the measured order, where the mark was 75% and chance gives 50%. Those cases rest on seven slabs, and no other ligand or sort of surface was tested. With two or more ligands on the atom, one search alone can miss a far lower form. "], "members": [{"member": "1", "note": "[Hf with 1 Cl] → [vacancy] + HfF₃Cl. It starts from a rebuilt surface, 1.19 eV below the prepared one in r²SCAN+rVV10, in which the Hf atom has already come out onto the surface, 6.3 Å from its site, and has 6 F as neighbours. An O and an F have also traded sites 8 Å from that atom, which gives 0.2 eV of that gain. The whole face can rebuild to a lower form. Its own record lists a doubt.", "r²SCAN+rVV10": 2.74, "HSE06-D3(BJ)": 2.58, "rev-vdW-DF2": 2.15, "RPBE": 0.92, "ωB97M-V": 2.84}, {"member": "2", "note": "[Hf with 2 Cl] → [vacancy] + HfF₂Cl₂. It starts from a rebuilt surface, 1.19 eV below the prepared one in r²SCAN+rVV10, in which the Hf atom has already come out onto the surface, 6.3 Å from its site, and has 6 F as neighbours. An O and an F have also traded sites 8 Å from that atom, which gives 0.2 eV of that gain. The whole face can rebuild to a lower form. Its own record lists a doubt.", "r²SCAN+rVV10": 2.68, "HSE06-D3(BJ)": 2.55, "rev-vdW-DF2": 2.1, "RPBE": 0.82, "ωB97M-V": 2.8}, {"member": "3", "note": "[Hf with 3 Cl] → [vacancy] + HfFCl₃. It starts from a rebuilt surface, 1.19 eV below the prepared one in r²SCAN+rVV10, in which the Hf atom has already come out onto the surface, 6.3 Å from its site, and has 6 F as neighbours. An O and an F have also traded sites 8 Å from that atom, which gives 0.2 eV of that gain. The whole face can rebuild to a lower form. Its own record lists a doubt.", "r²SCAN+rVV10": 2.6, "HSE06-D3(BJ)": 2.53, "rev-vdW-DF2": 2.04, "RPBE": 0.69, "ωB97M-V": 2.74}, {"member": "4", "note": "[Hf with 4 Cl] → [vacancy] + HfCl₄. It starts from a rebuilt surface, 1.19 eV below the prepared one in r²SCAN+rVV10, in which the Hf atom has already come out onto the surface, 6.3 Å from its site, and has 6 F as neighbours. An O and an F have also traded sites 8 Å from that atom, which gives 0.2 eV of that gain. The whole face can rebuild to a lower form. Its own record lists a doubt.", "r²SCAN+rVV10": 2.28, "HSE06-D3(BJ)": 2.29, "rev-vdW-DF2": 1.77, "RPBE": 0.32, "ωB97M-V": 2.45}], "agreement": {"margin": 0.03, "all methods but RPBE": {"on_each_member's_sign": {"agree": 4, "disagree": 0}, "on_each_pair's_order": {"agree": 4, "disagree": 0, "too_close_to_tell": 2}}, "all methods": {"on_each_member's_sign": {"agree": 4, "disagree": 0}, "on_each_pair's_order": {"agree": 4, "disagree": 0, "too_close_to_tell": 2}}, "HSE06-D3(BJ) against r²SCAN+rVV10": {"on_each_member's_sign": {"agree": 4, "disagree": 0}, "on_each_pair's_order": {"agree": 4, "disagree": 0, "too_close_to_tell": 2}, "mean_difference": -0.0875, "mean_absolute_difference_as_percent_of_the_mean_size": 3.6, "mean_absolute_difference_in_changes_between_members_as_percent_of_their_mean_size": 39.0}, "rev-vdW-DF2 against r²SCAN+rVV10": {"on_each_member's_sign": {"agree": 4, "disagree": 0}, "on_each_pair's_order": {"agree": 6, "disagree": 0}, "mean_difference": -0.56, "mean_absolute_difference_as_percent_of_the_mean_size": 21.7, "mean_absolute_difference_in_changes_between_members_as_percent_of_their_mean_size": 17.8}, "ωB97M-V against r²SCAN+rVV10": {"on_each_member's_sign": {"agree": 4, "disagree": 0}, "on_each_pair's_order": {"agree": 6, "disagree": 0}, "mean_difference": 0.132, "mean_absolute_difference_as_percent_of_the_mean_size": 5.1, "mean_absolute_difference_in_changes_between_members_as_percent_of_their_mean_size": 15.8}, "RPBE against r²SCAN+rVV10": {"on_each_member's_sign": {"agree": 4, "disagree": 0}, "on_each_pair's_order": {"agree": 6, "disagree": 0}, "mean_difference": -1.89, "mean_absolute_difference_as_percent_of_the_mean_size": 73.3, "mean_absolute_difference_in_changes_between_members_as_percent_of_their_mean_size": 32.2}}}, {"quantity": "the energy of the whole removal from this site, in eV", "methods_and_checks": ["A model of a step in thermal atomic layer etching. Materials and reagents are varied systematically, so this pair needn't be a known or workable etch. Each value is the energy of its equation's right side less the left, so a large positive one is a very unfavourable step. What isn't in square brackets is a gas. Each gas is the one written molecule, though some would condense or form dimers, as those of Al and Ga do strongly. Plane-wave PAW DFT, with no zero-point terms. Learned potentials proposed the structures, r²SCAN+rVV10 converged them, and any other method is a single point on those. RPBE has no dispersion term, so can put a state that dispersion binds, as it does a large adsorbed molecule, far too high. This sort missed our check against the temperatures at which chlorosilanes and TiCl₄ begin to etch fluoride powders, which tests only an order. Over 17 cases, the energy of an atom's whole removal from one flat face in r²SCAN+rVV10 put 28 of 38 like pairs (74%) in the measured order, where the mark was 75% and chance gives 50%. Those cases rest on seven slabs, and no other ligand or sort of surface was tested. With two or more ligands on the atom, one search alone can miss a far lower form. "], "members": [{"member": "1", "note": "[surface] + HCl → [vacancy] + HfF₃Cl + HF. It starts from a rebuilt surface, 1.19 eV below the prepared one in r²SCAN+rVV10, in which the Hf atom has already come out onto the surface, 6.3 Å from its site, and has 6 F as neighbours. An O and an F have also traded sites 8 Å from that atom, which gives 0.2 eV of that gain. The whole face can rebuild to a lower form. Its own record lists a doubt.", "r²SCAN+rVV10": 2.96, "HSE06-D3(BJ)": 2.71, "rev-vdW-DF2": 2.4, "RPBE": 1.23, "ωB97M-V": 3.04}, {"member": "2", "note": "[surface] + 2 HCl → [vacancy] + HfF₂Cl₂ + 2 HF. It starts from a rebuilt surface, 1.19 eV below the prepared one in r²SCAN+rVV10, in which the Hf atom has already come out onto the surface, 6.3 Å from its site, and has 6 F as neighbours. An O and an F have also traded sites 8 Å from that atom, which gives 0.2 eV of that gain. The whole face can rebuild to a lower form. Its own record lists a doubt.", "r²SCAN+rVV10": 3.15, "HSE06-D3(BJ)": 2.83, "rev-vdW-DF2": 2.61, "RPBE": 1.46, "ωB97M-V": 3.23}, {"member": "3", "note": "[surface] + 3 HCl → [vacancy] + HfFCl₃ + 3 HF. It starts from a rebuilt surface, 1.19 eV below the prepared one in r²SCAN+rVV10, in which the Hf atom has already come out onto the surface, 6.3 Å from its site, and has 6 F as neighbours. An O and an F have also traded sites 8 Å from that atom, which gives 0.2 eV of that gain. The whole face can rebuild to a lower form. Its own record lists a doubt.", "r²SCAN+rVV10": 3.34, "HSE06-D3(BJ)": 2.96, "rev-vdW-DF2": 2.82, "RPBE": 1.69, "ωB97M-V": 3.42}, {"member": "4", "note": "[surface] + 4 HCl → [vacancy] + HfCl₄ + 4 HF. It starts from a rebuilt surface, 1.19 eV below the prepared one in r²SCAN+rVV10, in which the Hf atom has already come out onto the surface, 6.3 Å from its site, and has 6 F as neighbours. An O and an F have also traded sites 8 Å from that atom, which gives 0.2 eV of that gain. The whole face can rebuild to a lower form. Its own record lists a doubt.", "r²SCAN+rVV10": 3.54, "HSE06-D3(BJ)": 3.08, "rev-vdW-DF2": 3.03, "RPBE": 1.92, "ωB97M-V": 3.62}], "agreement": {"margin": 0.03, "all methods but RPBE": {"on_each_member's_sign": {"agree": 4, "disagree": 0}, "on_each_pair's_order": {"agree": 6, "disagree": 0}}, "all methods": {"on_each_member's_sign": {"agree": 4, "disagree": 0}, "on_each_pair's_order": {"agree": 6, "disagree": 0}}, "HSE06-D3(BJ) against r²SCAN+rVV10": {"on_each_member's_sign": {"agree": 4, "disagree": 0}, "on_each_pair's_order": {"agree": 6, "disagree": 0}, "mean_difference": -0.352, "mean_absolute_difference_as_percent_of_the_mean_size": 10.9, "mean_absolute_difference_in_changes_between_members_as_percent_of_their_mean_size": 35.8}, "rev-vdW-DF2 against r²SCAN+rVV10": {"on_each_member's_sign": {"agree": 4, "disagree": 0}, "on_each_pair's_order": {"agree": 6, "disagree": 0}, "mean_difference": -0.533, "mean_absolute_difference_as_percent_of_the_mean_size": 16.4, "mean_absolute_difference_in_changes_between_members_as_percent_of_their_mean_size": 8.8}, "ωB97M-V against r²SCAN+rVV10": {"on_each_member's_sign": {"agree": 4, "disagree": 0}, "on_each_pair's_order": {"agree": 6, "disagree": 0}, "mean_difference": 0.08, "mean_absolute_difference_as_percent_of_the_mean_size": 2.5, "mean_absolute_difference_in_changes_between_members_as_percent_of_their_mean_size": 0.0}, "RPBE against r²SCAN+rVV10": {"on_each_member's_sign": {"agree": 4, "disagree": 0}, "on_each_pair's_order": {"agree": 6, "disagree": 0}, "mean_difference": -1.67, "mean_absolute_difference_as_percent_of_the_mean_size": 51.5, "mean_absolute_difference_in_changes_between_members_as_percent_of_their_mean_size": 19.2}}}, {"quantity": "the energy to take up the last ligand from another reagent, in eV", "methods_and_checks": ["A model of a step in thermal atomic layer etching. Materials and reagents are varied systematically, so this pair needn't be a known or workable etch. Each value is the energy of its equation's right side less the left, so a large positive one is a very unfavourable step. What isn't in square brackets is a gas. Each gas is the one written molecule, though some would condense or form dimers, as those of Al and Ga do strongly. Plane-wave PAW DFT, with no zero-point terms. Learned potentials proposed the structures, r²SCAN+rVV10 converged them, and any other method is a single point on those. RPBE has no dispersion term, so can put a state that dispersion binds, as it does a large adsorbed molecule, far too high. This sort missed our check against the temperatures at which chlorosilanes and TiCl₄ begin to etch fluoride powders, which tests only an order. Over 17 cases, the energy of an atom's whole removal from one flat face in r²SCAN+rVV10 put 28 of 38 like pairs (74%) in the measured order, where the mark was 75% and chance gives 50%. Those cases rest on seven slabs, and no other ligand or sort of surface was tested. With two or more ligands on the atom, one search alone can miss a far lower form. "], "members": [{"member": "1", "note": "[surface] + SiCl₄ → [Hf with 1 Cl] + SiFCl₃. It starts from a rebuilt surface, 1.19 eV below the prepared one in r²SCAN+rVV10, in which the Hf atom has already come out onto the surface, 6.3 Å from its site, and has 6 F as neighbours. An O and an F have also traded sites 8 Å from that atom, which gives 0.2 eV of that gain. The whole face can rebuild to a lower form. Its own record lists a doubt.", "r²SCAN+rVV10": -0.32, "HSE06-D3(BJ)": -0.31, "rev-vdW-DF2": -0.23, "RPBE": -0.15, "ωB97M-V": -0.32}, {"member": "2", "note": "[Hf with 1 Cl] + SiCl₄ → [Hf with 2 Cl] + SiFCl₃. It starts from a rebuilt surface, 1.19 eV below the prepared one in r²SCAN+rVV10, in which the Hf atom has already come out onto the surface, 6.3 Å from its site, and has 6 F as neighbours. An O and an F have also traded sites 8 Å from that atom, which gives 0.2 eV of that gain. The whole face can rebuild to a lower form. Its own record lists a doubt.", "r²SCAN+rVV10": -0.29, "HSE06-D3(BJ)": -0.28, "rev-vdW-DF2": -0.22, "RPBE": -0.14, "ωB97M-V": -0.29}, {"member": "3", "note": "[Hf with 2 Cl] + SiCl₄ → [Hf with 3 Cl] + SiFCl₃. It starts from a rebuilt surface, 1.19 eV below the prepared one in r²SCAN+rVV10, in which the Hf atom has already come out onto the surface, 6.3 Å from its site, and has 6 F as neighbours. An O and an F have also traded sites 8 Å from that atom, which gives 0.2 eV of that gain. The whole face can rebuild to a lower form. Its own record lists a doubt.", "r²SCAN+rVV10": -0.27, "HSE06-D3(BJ)": -0.29, "rev-vdW-DF2": -0.21, "RPBE": -0.1, "ωB97M-V": -0.28}, {"member": "4", "note": "[Hf with 3 Cl] + SiCl₄ → [Hf with 4 Cl] + SiFCl₃. It starts from a rebuilt surface, 1.19 eV below the prepared one in r²SCAN+rVV10, in which the Hf atom has already come out onto the surface, 6.3 Å from its site, and has 6 F as neighbours. An O and an F have also traded sites 8 Å from that atom, which gives 0.2 eV of that gain. The whole face can rebuild to a lower form. Its own record lists a doubt.", "r²SCAN+rVV10": -0.02, "HSE06-D3(BJ)": -0.07, "rev-vdW-DF2": 0.0, "RPBE": 0.14, "ωB97M-V": -0.04}], "agreement": {"margin": 0.03, "all methods but RPBE": {"on_each_member's_sign": {"agree": 3, "disagree": 0, "too_close_to_tell": 1}, "on_each_pair's_order": {"agree": 3, "disagree": 0, "too_close_to_tell": 3}}, "all methods": {"on_each_member's_sign": {"agree": 3, "disagree": 1}, "on_each_pair's_order": {"agree": 3, "disagree": 0, "too_close_to_tell": 3}}, "HSE06-D3(BJ) against r²SCAN+rVV10": {"on_each_member's_sign": {"agree": 3, "disagree": 0, "too_close_to_tell": 1}, "on_each_pair's_order": {"agree": 3, "disagree": 0, "too_close_to_tell": 3}, "mean_difference": -0.0125, "mean_absolute_difference_as_percent_of_the_mean_size": 10.0, "mean_absolute_difference_in_changes_between_members_as_percent_of_their_mean_size": 22.8}, "rev-vdW-DF2 against r²SCAN+rVV10": {"on_each_member's_sign": {"agree": 3, "disagree": 0, "too_close_to_tell": 1}, "on_each_pair's_order": {"agree": 3, "disagree": 0, "too_close_to_tell": 3}, "mean_difference": 0.06, "mean_absolute_difference_as_percent_of_the_mean_size": 26.7, "mean_absolute_difference_in_changes_between_members_as_percent_of_their_mean_size": 23.9}, "ωB97M-V against r²SCAN+rVV10": {"on_each_member's_sign": {"agree": 3, "disagree": 0, "too_close_to_tell": 1}, "on_each_pair's_order": {"agree": 4, "disagree": 0, "too_close_to_tell": 2}, "mean_difference": -0.0075, "mean_absolute_difference_as_percent_of_the_mean_size": 3.3, "mean_absolute_difference_in_changes_between_members_as_percent_of_their_mean_size": 7.6}, "RPBE against r²SCAN+rVV10": {"on_each_member's_sign": {"agree": 3, "disagree": 0, "too_close_to_tell": 1}, "on_each_pair's_order": {"agree": 4, "disagree": 0, "too_close_to_tell": 2}, "mean_difference": 0.163, "mean_absolute_difference_as_percent_of_the_mean_size": 72.2, "mean_absolute_difference_in_changes_between_members_as_percent_of_their_mean_size": 7.6}}}, {"quantity": "the energy of the whole removal from this site by that reagent, in eV", "methods_and_checks": ["A model of a step in thermal atomic layer etching. Materials and reagents are varied systematically, so this pair needn't be a known or workable etch. Each value is the energy of its equation's right side less the left, so a large positive one is a very unfavourable step. What isn't in square brackets is a gas. Each gas is the one written molecule, though some would condense or form dimers, as those of Al and Ga do strongly. Plane-wave PAW DFT, with no zero-point terms. Learned potentials proposed the structures, r²SCAN+rVV10 converged them, and any other method is a single point on those. RPBE has no dispersion term, so can put a state that dispersion binds, as it does a large adsorbed molecule, far too high. This sort missed our check against the temperatures at which chlorosilanes and TiCl₄ begin to etch fluoride powders, which tests only an order. Over 17 cases, the energy of an atom's whole removal from one flat face in r²SCAN+rVV10 put 28 of 38 like pairs (74%) in the measured order, where the mark was 75% and chance gives 50%. Those cases rest on seven slabs, and no other ligand or sort of surface was tested. With two or more ligands on the atom, one search alone can miss a far lower form. "], "members": [{"member": "1", "note": "[surface] + SiCl₄ → [vacancy] + HfF₃Cl + SiFCl₃. It starts from a rebuilt surface, 1.19 eV below the prepared one in r²SCAN+rVV10, in which the Hf atom has already come out onto the surface, 6.3 Å from its site, and has 6 F as neighbours. An O and an F have also traded sites 8 Å from that atom, which gives 0.2 eV of that gain. The whole face can rebuild to a lower form. Its own record lists a doubt.", "r²SCAN+rVV10": 2.41, "HSE06-D3(BJ)": 2.27, "rev-vdW-DF2": 1.92, "RPBE": 0.77, "ωB97M-V": 2.52}, {"member": "2", "note": "[surface] + 2 SiCl₄ → [vacancy] + HfF₂Cl₂ + 2 SiFCl₃. It starts from a rebuilt surface, 1.19 eV below the prepared one in r²SCAN+rVV10, in which the Hf atom has already come out onto the surface, 6.3 Å from its site, and has 6 F as neighbours. An O and an F have also traded sites 8 Å from that atom, which gives 0.2 eV of that gain. The whole face can rebuild to a lower form. Its own record lists a doubt.", "r²SCAN+rVV10": 2.06, "HSE06-D3(BJ)": 1.97, "rev-vdW-DF2": 1.65, "RPBE": 0.53, "ωB97M-V": 2.19}, {"member": "3", "note": "[surface] + 3 SiCl₄ → [vacancy] + HfFCl₃ + 3 SiFCl₃. It starts from a rebuilt surface, 1.19 eV below the prepared one in r²SCAN+rVV10, in which the Hf atom has already come out onto the surface, 6.3 Å from its site, and has 6 F as neighbours. An O and an F have also traded sites 8 Å from that atom, which gives 0.2 eV of that gain. The whole face can rebuild to a lower form. Its own record lists a doubt.", "r²SCAN+rVV10": 1.71, "HSE06-D3(BJ)": 1.66, "rev-vdW-DF2": 1.38, "RPBE": 0.3, "ωB97M-V": 1.86}, {"member": "4", "note": "[surface] + 4 SiCl₄ → [vacancy] + HfCl₄ + 4 SiFCl₃. It starts from a rebuilt surface, 1.19 eV below the prepared one in r²SCAN+rVV10, in which the Hf atom has already come out onto the surface, 6.3 Å from its site, and has 6 F as neighbours. An O and an F have also traded sites 8 Å from that atom, which gives 0.2 eV of that gain. The whole face can rebuild to a lower form. Its own record lists a doubt.", "r²SCAN+rVV10": 1.37, "HSE06-D3(BJ)": 1.34, "rev-vdW-DF2": 1.11, "RPBE": 0.08, "ωB97M-V": 1.53}], "agreement": {"margin": 0.03, "all methods but RPBE": {"on_each_member's_sign": {"agree": 4, "disagree": 0}, "on_each_pair's_order": {"agree": 6, "disagree": 0}}, "all methods": {"on_each_member's_sign": {"agree": 4, "disagree": 0}, "on_each_pair's_order": {"agree": 6, "disagree": 0}}, "HSE06-D3(BJ) against r²SCAN+rVV10": {"on_each_member's_sign": {"agree": 4, "disagree": 0}, "on_each_pair's_order": {"agree": 6, "disagree": 0}, "mean_difference": -0.0775, "mean_absolute_difference_as_percent_of_the_mean_size": 4.1, "mean_absolute_difference_in_changes_between_members_as_percent_of_their_mean_size": 10.7}, "rev-vdW-DF2 against r²SCAN+rVV10": {"on_each_member's_sign": {"agree": 4, "disagree": 0}, "on_each_pair's_order": {"agree": 6, "disagree": 0}, "mean_difference": -0.373, "mean_absolute_difference_as_percent_of_the_mean_size": 19.7, "mean_absolute_difference_in_changes_between_members_as_percent_of_their_mean_size": 22.2}, "ωB97M-V against r²SCAN+rVV10": {"on_each_member's_sign": {"agree": 4, "disagree": 0}, "on_each_pair's_order": {"agree": 6, "disagree": 0}, "mean_difference": 0.137, "mean_absolute_difference_as_percent_of_the_mean_size": 7.3, "mean_absolute_difference_in_changes_between_members_as_percent_of_their_mean_size": 4.9}, "RPBE against r²SCAN+rVV10": {"on_each_member's_sign": {"agree": 4, "disagree": 0}, "on_each_pair's_order": {"agree": 6, "disagree": 0}, "mean_difference": -1.47, "mean_absolute_difference_as_percent_of_the_mean_size": 77.7, "mean_absolute_difference_in_changes_between_members_as_percent_of_their_mean_size": 33.7}}}]}